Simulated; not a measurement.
{"formula": "GaAlP2", "space_group": "P-4m2", "property": "point defect", "of": {"defect": "interstitial H"}, "method": {"name": "HSE06 supercell at one k-point, with the atoms held where r²SCAN left them after a search in PBEsol, and corrected for its size", "program": "VASP 6.6.1, with our DFT code for the band gap and the permittivities, and pydefect 0.10.1 for the correction", "known_error": "Hydrogen's levels were 0.09 eV from measured ones on average in eight semiconductors."}, "notes": ["Charges from +1 to −1 were calculated, in a supercell of 48 atoms whose images lie 10.2 Å apart. There, at one mean-value k-point, away from Γ, VASP relaxed ten defect structures with PBEsol, and then, with r²SCAN, the best at each charge that the defect held. A relaxation stops, often at its first step in the second functional, once it is predicted to gain under 4 meV more in the first or 8 meV in the second, and that gain is counted. One that runs out of steps may have up to 50 meV left. The size correction (after Kumagai and Oba) uses a static permittivity of 10.4 to 10.5 by axis.", "Only its likeliest places were calculated, so a lower one may have been missed. Only the nearest neighbours are listed, so longer bonds may be left out.", "The remaining notes are on the crystal's structure and ground state.", "The gap in r²SCAN is typically 20 to 30% too narrow, by our tests."], "caution": "Some of these results are doubtful; see the notes after them.", "structure": {"cell": {"a": 3.867, "c": 5.464}, "sites": [["Ga", "1a", 0, 0, 0], ["Al", "1c", 0.5, 0.5, 0.5], ["P", "2g", 0, 0.5, 0.2501]], "relaxed_in": "r²SCAN", "starting_structure": "a calculated one from the Materials Project"}, "values": {"host_band_gap_eV": 2.29, "stable_charges": [1, -1], "transition_levels": [{"charges": "+1/-1", "above_valence_band_eV": 1.24, "below_conduction_band_eV": 1.05}]}, "ground_state": {"method": "r²SCAN", "program": "our DFT code", "energy_above_hull_meV_per_atom": 4, "magnetic_order": "none"}, "notes_on_the_results": {"notes": ["VASP then ran HSE06 on four of the defect's structures and on the perfect cell, with the atoms held. Those are the states that were stable in r²SCAN or might become so, and the hybrid hasn't tested any other charge. The valence-band top is the perfect cell's highest level, moved by r²SCAN's step from its k-point to the true top, and the gap of 2.3 eV is HSE06's by our DFT code.", "As the Fermi level rises through the gap, the defect's charge goes from +1 to −1. (+1/−1) lies 1.24 eV above the valence-band top and 1.05 eV below the conduction-band bottom. It takes more than one electron at once (negative U), and there the charge 0 lies 0.78 eV higher.", "Counting from the valence-band top, the study from r²SCAN's energies, in the same gap, has (+1/−1) at 1.20 eV.", "At a charge of +1, it has 1 P at 1.40 Å. At a charge of −1, it has 2 Al at 1.81 to 1.87 Å.", "Another form of this crystal is 1 meV per atom lower, so this one may be unstable to a distortion that this supercell can't hold."]}, "run_times": {"this_property": ["Our DFT code, r²SCAN single point (4 atoms, 108 k-points): 3 s on 4 vCPUs (AMD EPYC 9R45).", "Our DFT code, HSE06 single point with band energies (4 atoms, 108 k-points, bands at 1 k-point): 12 s on 16 vCPUs (Intel Xeon).", "Our DFT code, r²SCAN single point with band energies (4 atoms, 216 k-points, bands at 4 k-points): 5 s on 4 vCPUs (Intel Xeon 6975P-C).", "Our DFT code, r²SCAN DFPT Γ-point phonons, permittivity and Born charges with their ground state (4 atoms, 245 k-points, 700-point k-mesh for the density and further k-points of its own for the field's response): 22 s on 4 vCPUs (Intel Xeon 6975P-C).", "pydefect, finite-size charge corrections, 15 runs: 2 to 3 s each on 4 vCPUs (Intel Xeon), summing to 33 s.", "Its runs, timed or not, include those on the perfect crystal, and the semilocal search for the defect's structures."]}}